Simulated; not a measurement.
{"property": "charge levels of a point defect", "host": "bulk 2H-MoS₂", "formula": "MoS2", "space_group": "P6_3/mmc", "defect": "Nb on a site of Mo", "symbol": "Nb_Mo", "method": "The defects' values and the gaps are calculated by DFT, and not measured. The main ones are the hybrid HSE06's, with r²SCAN's beside them where those were obtained. The program is the DFT code, a plane-wave PAW code, at 420 eV, with one mean-value k-point in each supercell. In every functional the cell is held at the measured lattice, and the host's sites and the distances between them are r²SCAN's. At each charge r²SCAN relaxed many starts in the small cell (sites, bonds made or broken, spins and random moves), and the best of those in the main cell. HSE06 then relaxed the best few at the charges that might be stable, with further starts where a carrier might settle on one atom. Charged cells have Kumagai and Oba's correction (Phys. Rev. B 89, 195205), by our own code, with the static permittivity. Band edges are the perfect crystal's in the same functional, a hybrid's from a coarse mesh plus r²SCAN's change to a fine one, and they aren't shifted to the measured gap. As a check of the size, r²SCAN's lowest structures were relaxed again in the large cell. There is no spin–orbit coupling, dispersion term or vibrational energy. Each run's spin is collinear and fixed. Open shells with no net spin were tried only on dangling bonds in a covalent crystal, or where some moments had turned over by themselves. Holes on separate anions were mostly tried only with parallel spins, so their net spin is undecided.", "known_error": "Against 60 measured levels of pairs, most of them in Si and none a deep one in an oxide, this method's HSE06 missed by 0.09 eV on average and by at most 0.42, so close levels or spins may be in the wrong order, and 14 of the 60 came out metastable or at or beyond a band's edge. Against 18 measured binding energies HSE06 missed by 0.21 eV on average and by at most 0.74, nearly always binding too strongly. Other functionals' values weren't checked against measurements. Levels in wide-gap oxides and nitrides are probably less sure, since they move with the share of exact exchange. The large cell moved about 95% of r²SCAN's levels and bindings by 0.09 eV or less, though it tends to move a layered host's further. Searching 61 defects again, with three times the random moves, found a lower state in HSE06 for 5 of them, by 0.2 to 0.5 eV, and at 7 of 183 stable charges.", "definitions": "Each charge has the lowest sites, shape and spin that were found for it, so a level may join states on unlike sites. Levels are thermodynamic. Stable charges, structures and unlabelled values are HSE06's. A level at or just beyond an edge is of a localised state, and may lie inside the real gap, above all where HSE06's is too narrow. Another functional's values are for the same charges, from its own valence band, and may lie outside its own gap. They're left out where no such state was obtained in it, or its lowest isn't counted. A state isn't counted if a carrier has over 30% of its weight spread on the far half of the atoms, so shallow, hydrogen-like levels are missing, and such a donor or acceptor shows as charged across the gap. Nor is one in which the host breaks down at an extreme charge, by joining its anions with more holes than the parts bring or by further atoms leaving their sites, though most that have a milder charge's shape do count, as do most pairs with v_O at +2. Such states weren't searched in full. A state's energy is its cell's less the perfect cell's, with its electrons exchanged at the valence band's top and no reservoir for its atoms. Its nearest atoms are in Å from its middle. An atom's moment is the spin in its share of the cell, which can be a neighbour's dangling bond's. A small v is a vacancy.", "notes_with_values_in_HSE06_unless_they_name_another_method": ["Some of these results are doubtful; see the notes after them."], "band_gap_eV": {"HSE06": 1.44, "r2SCAN": 1.0}, "stable_charges_in_HSE06": [-1], "charge_transition_levels": [], "states": [{"method": "HSE06", "charge": -1, "stable_for_fermi_levels_eV": [0.0, 1.44], "net_spin_μB": 0, "structure": "One Nb lies on a 6-fold site of Mo, with 6 S at 2.43 Å.", "energy_eV": {"HSE06": 403.036}, "of_which_Kumagai_Oba_correction_eV": 0.138, "nearest_atoms": ["Nb 0.00 0.00 0.00", "S -1.62 -0.94 -1.56", "S 1.62 -0.94 -1.55", "S 1.62 -0.94 1.56", "S -1.62 -0.94 1.56", "S 0.00 1.87 -1.56", "S 0.00 1.87 1.55", "Mo -3.19 0.00 0.00", "Mo 3.19 0.00 0.00", "Mo -1.59 2.76 0.00", "Mo -1.60 -2.76 0.00", "Mo 1.60 -2.76 0.00", "Mo 1.59 2.76 0.00"]}], "search": {"charges_tried": [-3, -2, -1, 0, 1], "r2SCAN_relaxations_in_the_small_cell": 249, "r2SCAN_relaxations_in_the_main_cell": 5, "HSE06_relaxations": 2}, "host_crystal": {"lattice": "measured (Physical Review B 65, 0921051, 2002), with the atoms relaxed in r²SCAN", "primitive_cell_Å": ["3.1690 0.0000 0.0000", "-1.5845 2.7444 0.0000", "0.0000 0.0000 12.3240"], "atoms_Å": ["Mo 0.0000 1.8296 3.0810", "Mo 1.5845 0.9148 9.2430", "S 0.0000 1.8296 7.6898", "S 1.5845 0.9148 4.6342", "S 1.5845 0.9148 1.5278", "S 0.0000 1.8296 10.7962"], "static_permittivity_in_r2SCAN_xx_yy_zz": [14.9, 14.9, 6.0], "supercells": {"small": {"atoms": 72, "nearest_image_Å": 11}, "main": {"atoms": 120, "nearest_image_Å": 12.7, "matrix": [[4, 0, 0], [0, -1, -1], [3, 5, 0]], "k_point": [0.23, 0.27, 0.25]}, "large": {"atoms": 240, "nearest_image_Å": 17.6}}}, "notes_on_the_results": {"notes_with_values_in_HSE06_unless_they_name_another_method": ["Nb_Mo(0) has a state whose carrier is too diffuse for this cell (33% of it is on the far half of the atoms), which isn't counted. As the cell gives it, it would be stable by up to 0.09 eV, so a level near that band may be missing."]}, "run_times": ["search of many r²SCAN relaxations, four at a time, in the small cell, 5 runs (72 atoms): 515 to 1,721 s each on 16 vCPUs (AMD EPYC).", "r²SCAN relaxation, in the main cell, 6 runs: 52 to 138 s each on 8 vCPUs (AMD EPYC).", "HSE06 band edges, in the primitive cell (6 atoms): 14 s on 32 vCPUs (AMD EPYC).", "r²SCAN band edges, in the primitive cell, 2 runs (6 atoms): 10 s each on 32 vCPUs (AMD EPYC).", "HSE06 relaxation, in the main cell, 3 runs: 6 to 10 s each on one H100.", "r²SCAN relaxation, in the large cell: 50 s on 32 vCPUs (AMD EPYC).", "r²SCAN relaxation, in the large cell, 2 runs: 5 to 8 s each on one H100."]}